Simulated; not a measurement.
{"formula": "LaPd5Ag2", "space_group": "I4/mmm", "property": "electric field gradients and quadrupole couplings", "method": {"name": "r²SCAN", "program": "our DFT code", "known_error": "In our tests on 74 crystals, 83 quadrupole couplings of various elements lay typically 10% from the measured ones, and within 25% four times in five, though small ones can be far off."}, "notes": ["The gradients are for atoms at rest. Vzz is the tensor's principal value of largest size. A coupling is the size of eQVzz/h, for the isotope's tabulated quadrupole moment Q (Stone, IAEA, INDC(NDS)-0833, 2021). A site's number counts its element's sites in the structure's order."], "caution": "Some of these results are doubtful; see the notes after them.", "values": {"sites": {"La": {"Vzz_1e21_V_per_m2": 1.23, "asymmetry": 0.0, "Vzz_axis": "along c", "isotope": "139La", "quadrupole_coupling_size_MHz": 6.15, "highest_NQR_line_MHz": 1.32}, "Pd1": {"Vzz_1e21_V_per_m2": -12.0, "asymmetry": 0.0, "isotope": "105Pd", "quadrupole_coupling_size_MHz": 192, "highest_NQR_line_MHz": 57.6}, "Pd2": {"Vzz_1e21_V_per_m2": -7.69, "asymmetry": 0.23, "isotope": "105Pd", "quadrupole_coupling_size_MHz": 123, "highest_NQR_line_MHz": 36.4}, "Ag": {"Vzz_1e21_V_per_m2": -1.22, "asymmetry": 0.0}}}, "structure": {"cell": {"a": 4.218, "c": 15.573}, "sites": [["La", "2a", 0, 0, 0], ["Pd", "2b", 0, 0, 0.5], ["Pd", "8g", 0, 0.5, 0.1308], ["Ag", "4e", 0, 0, 0.2513]], "relaxed_in": "r²SCAN", "starting_structure": "a calculated one from the Alexandria database"}, "ground_state": {"method": "r²SCAN", "program": "our DFT code", "energy_above_hull_meV_per_atom": 19, "magnetic_order": "none"}, "notes_on_the_results": {"notes": ["At La, a coarser mesh of k-points changes the gradient by 8%.", "The gradient at Pd1 and Pd2 is what is left of large parts that cancel. In our repeats of gradients over 0.3 × 10²¹ V/m² that passed our other checks, our DFT code's and VASP's sizes differed by over a quarter at 3 of 36 sites of Pd and 12 of 55 of Pt.", "At Pd1, Pd2 and Ag, a coarser mesh of k-points may change the gradient by up to a quarter, or by 0.04 × 10²¹ V/m² where it is small."]}, "run_times": {"this_property": ["Our DFT code, r²SCAN single point with electric field gradients (8 atoms, 3,087 k-points): 18 s on 16 vCPUs (AMD EPYC).", "Our DFT code, r²SCAN single point with electric field gradients (8 atoms, 1,600 k-points): 26 s on 4 vCPUs (AMD EPYC).", "Together these used 6.5 vCPU-minutes."]}}